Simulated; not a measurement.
{"formula": "ZrMnPt2", "space_group": "I4/mmm", "property": "magnetocrystalline anisotropy and orbital moments", "method": {"name": "r²SCAN with spin–orbit coupling, in the projected form, by second variation, summed by tetrahedra", "program": "dft", "known_error": "On 20 ferromagnetic metals in our tests, given their measured structures and orders, it had the measured easy direction for 16 and the anisotropy constant within a factor of two for 10, but another order can reverse its sign. r²SCAN has no unique form for spins that can tilt. On 60 random magnets with small cells, in the DFT code but with smearing, older PAW data and coarser k-meshes, the spin–orbit part in its multicollinear form, which we trust less, differed from the projected form's by a median of 21%, and had the other sign for 6. In the projected form, second variation came within 10% of self-consistent runs for 56 of the 58 of those that had both."}, "notes": ["With so heavy an element, second variation can be a third off a self-consistent result.", "The anisotropy is for 0 K, and includes the dipolar energy. We haven't tested the orbital moments against measurements.", "The remaining notes are on the crystal's structure and ground state.", "r²SCAN can give a metal moments that are too large, or that the real one lacks, and can choose the wrong order."], "structure": {"cell": {"a": 4.124, "c": 7.765}, "sites": [["Zr", "2a", 0, 0, 0], ["Mn", "2b", 0, 0, 0.5], ["Pt", "4d", 0, 0.5, 0.25]], "relaxed_in": "r²SCAN", "starting_structure": "a calculated one from the Alexandria database"}, "values": {"anisotropy_constant_MJ_per_m3": -3.79, "anisotropy_energy_meV_per_magnetic_atom": -1.6, "easy_plane_at_right_angles_to": "c", "direction_is_clear_of_the_k_point_error": true, "orbital_moments_μB": {"spins along c": {"Zr": -0.027, "Mn": 0.017}, "spins along a": {"Zr": 0.002, "Mn": 0.008}}}, "ground_state": {"method": "r²SCAN", "program": "dft", "energy_above_hull_meV_per_atom": 74, "magnetic_order": "antiferromagnetic"}, "notes_on_the_results": {"notes": ["In the calculated order, spins are parallel out to 4.12 Å, and opposed in all of the Mn–Mn pairs at 4.86 Å and in none at 5.83 Å. The real crystal's pattern can be another.", "Spin–orbit coupling is added to the collinear state by second variation. In r²SCAN the spin moments within atomic spheres are Zr ±0.13, Mn ±4.11 μB.", "The spins lie in the plane at right angles to c. Along c they cost 1.56 meV per magnetic atom more, so K = −3.79 MJ/m³, to within about 0.13 from the k-points and how they are summed.", "In meV per magnetic atom, the energy along a less that along c is made of −1.47 from spin–orbit coupling in second variation with smearing, −0.03 from removing the smearing and −0.06 from the dipolar fields between the atoms (without a sample's shape). Half the change in each element's spin–orbit energy is Zr +0.02, Mn −0.01, Pt −1.30. That splits what two elements cause together equally between them, and would add up to the first part if second order were exact.", "Orbital moments are means over a site's atoms, projected on orthogonalised (Löwdin) atomic orbitals, in second variation, and positive where parallel to the atom's spin.", "The dipolar part is summed over the spin density of the run without spin–orbit coupling. It leaves out each atom's field on itself, taking an atom to be all the points that lie nearest to it.", "In its projected form, r²SCAN sees the spin density only along the direction that is being tested, so a tilt of the spins away from that direction has no exchange field.", "The finest k-mesh has 10,935 points. The directions' energies are summed on it by tetrahedra, which have no smearing but converge more slowly with the k-mesh. The density, the spin and orbital moments and the elements' shares have a Gaussian smearing of 0.1 eV. The PAW data and the cutoff, of 627 eV, are the defaults of the DFT code."]}, "run_times": {"this_property": ["r²SCAN single point (8 atoms, 405 k-points, spin-polarised): 31 s on 4 vCPUs (Intel Xeon).", "NumPy and SciPy, dipolar sum over the spin density: 6 s on 4 vCPUs (Intel Xeon).", "r²SCAN single point with force-theorem magnetic anisotropy, continued from the converged state, 2 runs (8 atoms, 405 k-points, spin-polarised): 4.8 min (3,240-point k-mesh for the non-self-consistent bands) and 9.2 min (10,935-point k-mesh for the non-self-consistent bands) on 4 vCPUs (Intel Xeon).", "Together these used 58 vCPU-minutes."]}}